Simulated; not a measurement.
{"formula": "La2MnNi2", "space_group": "Immm", "property": "plasma frequency and Fermi velocity", "method": {"name": "r²SCAN", "program": "The DFT code and BoltzTraP2 26.3.1", "known_error": "In our tests on 28 metals, its plasma frequencies missed the measured ones by 13% in the median and were mostly too high, most of all in the magnets Fe and FeSn, at 1.7 and 2.6 times the measured."}, "notes": ["BoltzTraP2 interpolated the bands from 2114 irreducible k-points. The sums over the Fermi surface are at 300 K, without spin–orbit coupling, averaged over magnetic domains. The plasma frequency is Drude's, unscreened. All electrons are taken to have one mean free path λ, which isn't calculated. Correlations that make electrons heavier are left out.", "These are the figures of the magnetic order that is given, and can change much with that order.", "The remaining notes are on the crystal's structure and ground state.", "r²SCAN can give a metal moments that are too large, or that the real one lacks, and can choose the wrong order."], "caution": "The crystal's structure or ground state is in some doubt; see the notes after the results.", "values": {"plasma_frequency_eV": 2.45, "rms_fermi_velocity_1e5_m_per_s": 2.5, "resistivity_times_mean_free_path_1e-16_ohm_m2": 22.4, "lowest_plasma_frequency_eV": 2.04, "highest_plasma_frequency_eV": 2.99, "resistivity_times_mean_free_path_along_best_axis_1e-16_ohm_m2": 15.5, "resistivity_times_mean_free_path_along_worst_axis_1e-16_ohm_m2": 32.0}, "structure": {"cell": {"a": 4.368, "b": 5.556, "c": 8.59}, "sites": [["La", "4i", 0, 0, 0.304], ["Mn", "2b", 0, 0.5, 0.5], ["Ni", "4g", 0, 0.2368, 0]], "relaxed_in": "r²SCAN", "starting_structure": "a calculated one from the Alexandria database"}, "ground_state": {"method": "r²SCAN", "program": "dft", "energy_above_hull_meV_per_atom": 54, "magnetic_order": "antiferromagnetic"}, "notes_on_the_results": {"notes": ["The plasma frequency is 2.99 eV along a, 2.22 along b and 2.04 along c, with a root mean square of 2.45. On their own k-mesh, these sums have 0.77 states per eV and atom at the Fermi level.", "The resistivity times λ is 15.5 × 10⁻¹⁶ Ω m² along a, 26.2 along b and 32.0 along c, with a harmonic mean of 22.4.", "The remaining notes are on the crystal's structure and ground state.", "In its magnetic order, a distortion strains the crystal by up to 0.5%, which is averaged out in the structure that is given."]}, "run_times": {"this_property": ["r²SCAN single point with band energies, 11 runs (10 atoms, 405 k-points, spin-polarised): from 60 s (bands at 115 k-points) to 2.4 min (bands at 529 k-points) on 16 vCPUs (Intel Xeon), summing to 18 min.", "BoltzTraP2, band interpolation and Boltzmann transport, 4 runs (10 atoms): from 4 s (14 bands, 115 irreducible k-points) to 20 s (16 bands, 2,114 irreducible k-points) on 4 vCPUs (AMD EPYC), summing to 36 s.", "Together these used 4.8 vCPU-hours."]}}